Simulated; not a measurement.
{"formula": "GaTe", "space_group": "C2/m", "property": "sound speeds, the Debye temperature, and rough estimates of the thermal conductivity", "method": {"name": "Christoffel's equation for sound, starting from the crystal as relaxed in AM05", "program": "VASP 6.6.1", "in_general": "The elastic constants, from strained cells in the ground state's own method, give the speeds and the Debye temperature. Cahill's model gives the conductivity of a glass, and Slack's formula a rough one for the crystal, with no scattering calculated and the anharmonicity guessed from Poisson's ratio. In our test on 51 measured crystals, with r²SCAN's elastic constants, Slack's was typically off by a factor of 2.6, either way. The ground state's own program gives the stresses. Our own scripts fit the elastic constants to them, and apply the published formulas."}, "caution": "Some of these results are doubtful; see the notes after them.", "values": {"longitudinal_sound_speed_of_a_polycrystal_in_km/s": null, "shear_sound_speed_of_a_polycrystal_in_km/s": null, "Debye_mean_of_the_sound_speeds_in_km/s": null, "highest_sound_speed_in_any_direction_in_km/s": null, "lowest_sound_speed_in_any_direction_in_km/s": null, "acoustic_impedance_of_a_polycrystal_in_MRayl": null, "Debye_temperature_from_the_elastic_constants_in_K": null, "least_lattice_thermal_conductivity_at_300_K_by_Cahill's_model_in_W/(m_K)": null, "lattice_thermal_conductivity_at_300_K_by_Slack's_formula_in_W/(m_K)": null}, "structure": {"cell": {"a": 22.877, "b": 4.078, "c": 13.137, "beta": 123.04}, "sites": [["Ga", "4i", 0.0596, 0, 0.0891], ["Ga", "4i", 0.2743, 0, 0.6751], ["Ga", "4i", 0.351, 0, 0.6011], ["Te", "4i", 0.0601, 0, 0.2941], ["Te", "4i", 0.3119, 0, 0.3704], ["Te", "4i", 0.3654, 0, 0.9137]], "relaxed_in": "AM05", "starting_structure": "a measured one from the Crystallography Open Database"}, "notes_on_the_results": {"notes": ["Sound, from the elastic constants by VASP's AM05: there are no speeds to give.", "Elastic constants in GPa (atoms relaxed under strains of about 1%, x along a and y in the plane of a and b): C₁₁ = 0.9, C₁₂ = 1.3, C₁₃ = 4.0, C₂₂ = 47.2, C₂₃ = 6.9, C₃₃ = 28.9, C₄₄ = 11.3, C₅₅ = 4.5, C₆₆ = 1.8, C₁₅ = 2.0, C₂₅ = 2.9, C₃₅ = 11.1, C₄₆ = 4.5.", "No moduli are given, since a strain in the proportions ε₄ = −0.4, ε₆ = 1 costs too little to tell whether the crystal is mechanically stable."], "on_the_method": {"caveats": ["Its layers, chains or molecules are all but unbound in this functional, so its volume probably depends on where the relaxation stopped."]}}, "run_times": {"this_calculation": ["The learned potential PET-OMat, finite-difference Hessian to precondition DFT's relaxation, 9 runs (12 atoms): 8 to 12 s each on 4 vCPUs, summing to 97 s.", "VASP, AM05 relaxation in a fixed cell for the elastic constants, 9 runs (12 atoms, 40 k-points): from 1.9 min (2 steps) to 12 min (3 steps) on 16 vCPUs, summing to 54 min.", "Together these used 15 vCPU-hours."]}}